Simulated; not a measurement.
{"formula": "Nb3GaN", "space_group": "Cmcm", "property": "optical response and colour of a metal", "method": {"name": "r²SCAN", "program": "dft", "known_error": "In our tests on 21 metals, its reflectance near 633 nm missed the measured one by 4 percentage points in the median, but by 19 to 28 in copper, TiN and AuAl₂, and in an earlier test by 38 in VN."}, "notes": ["The spectrum is that of independent particles, without local fields or spin–orbit coupling. The free electrons' damping isn't calculated, but taken as 0.1 eV. The transitions between bands are smeared by 0.1 eV, and their lifetimes, which would smooth peaks and dips, are left out.", "A reflectance is a flat surface's at normal incidence, and the colour is that of its mirror reflection in daylight. They and ε are means over polarisations. The film is free-standing and has that mean ε, and the sunlight is AM1.5G. The sphere is far smaller than the wavelength, and a value for a range is a mean over photon energy.", "The lowest plasmon is taken as the first energy at which ε₁ rises through zero with an ε₂ under 2, or under 5 if that zero is sharp. The strongest peak of energy loss can lie far higher. Over 8 eV ε₁ often grazes zero, so the plasmon can be many eV wide, and another zero could have counted. Its energy hasn't been tested against measurement."], "values": {"unscreened_plasma_energy_of_free_electrons_eV": 3.75, "least_unscreened_plasma_energy_over_polarisations_eV": 3.11, "polarisation_of_plasmon_and_onset": "along c", "lowest_plasmon_eV": 20.04, "interband_onset_eV": null, "reflectance_percent": {"450 nm": 54, "550 nm": 56, "633 nm": 57, "650 nm": 57}, "permittivity_at_633_nm": {"ε1": 2.5, "ε2": 26}, "interband_ε2": {"0.5 eV": 48, "0.75 eV": 38, "1 eV": 38, "1.25 eV": 32, "1.5 eV": 33, "2 eV": 26, "3 eV": 17, "5 eV": 9.1}, "colour_CIELAB": {"L*": 80, "a*": -1, "b*": 2, "C*": 2}, "sunlight_absorbed_by_an_opaque_piece_percent": 42, "daylight_through_a_10_nm_film_percent": 18, "width_of_hyperbolic_range_eV": 0.0, "absorption_of_a_small_sphere_in_water_um2_per_um3": {"400 to 700 nm": 12, "700 to 1350 nm": 4.1}, "mean_interband_ε2_from_800_to_2500_nm": 36}, "structure": {"cell": {"a": 3.293, "b": 10.571, "c": 8.339}, "sites": [["Nb", "4c", 0, 0.0465, 0.25], ["Nb", "8f", 0, 0.367, 0.0506], ["Ga", "4c", 0, 0.7438, 0.25], ["N", "4a", 0, 0, 0]], "relaxed_in": "r²SCAN", "starting_structure": "a calculated one, made by putting other elements into a structure from the Materials Project or the Crystallography Open Database and relaxing it with the learned potential PET-OMat"}, "ground_state": {"method": "r²SCAN", "program": "dft", "energy_above_hull_meV_per_atom": 8, "magnetic_order": "none"}, "notes_on_the_results": {"notes": ["The free electrons' plasma energy is 3.75 eV (3.1 along a, 3.2 along b and 4.7 along c). The plasmon is given for light polarised along c, where the crystal conducts best. That polarisation's ε₁ first rises through zero at 0.95 eV, but with an ε₂ of 25 that is too damped to count as a plasmon. The lowest zero that is sharp, or has little loss, is the plasmon at 20.04 eV.", "For light polarised along c, the ε₂ of the transitions between bands is already over 1 at 0.3 eV, the lowest energy that is looked at, so no onset is given. A clear window, in which it stays under 1 just above the plasmon, is looked for only where the plasmon lies under 5 eV.", "At 633 nm, by axis, ε is −2.3 + 26i along a, 3.7 + 29i along b and 6.1 + 24i along c. Depending on the polarisation, it reflects 59% along a, 57% along b and 53% along c, a contrast of 6 points.", "The absorption of a small sphere of it in water has no strong, clear peak between 0.5 and 5 eV, but rises to 55 μm² per μm³ by 5 eV. The sphere's plasmon needs ε₁ near −3.5 and a small ε₂.", "From 1.74 eV to 2.61 eV, ε₁ is negative for one polarisation and positive for another, and that is the widest of several such stretches. But to count as hyperbolic it has to be larger in size than ε₂ in both, and no such range is 0.05 eV wide. Within that stretch it comes nearest at 1.92 eV, where ε is −2.4 + 27i along a, 3.9 + 29i along b and 5.9 + 24i along c."]}, "run_times": {"this_property": ["r²SCAN single point with independent-particle optics (10 atoms, 432 k-points, 216-point k-mesh for the optics, 133 bands, k·p interpolation between the k-points): 94 s on 4 vCPUs (AMD EPYC)."]}}